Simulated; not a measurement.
{"formula": "MoH2Br6", "space_group": "P-1", "property": "magnetic ground state among collinear orders", "method": {"name": "r²SCAN+U+rVV10 (U = 2.7 eV on Mo)", "program": "dft", "known_error": "On oxides and halides with a U in our tests, it told rightly whether a magnet has a net moment or is an antiferromagnet in 158 of 184, missed measured ordered moments by 0.3 μB on average, and gave an order to 10 of 11 that really have none. Its competing phases and elements may have used any of our builds. Put on one zero, their energies agreed within 0.13 meV per atom in nine of ten, but about one magnetic run in fifty ended in another state."}, "notes": ["The moments are spins alone, and a site's is that within a sphere whose radius is about 0.4 of its atom's shortest bond. That holds only a third to three quarters of a 4d or 5d ion's spin.", "A label such as Mo1 counts that element's sites, in the structure's order."], "caution": "Some of these results are doubtful; see the notes after them.", "values": {"magnetic_order": "ferromagnetic", "kind_of_order_is_decided_in_this_method": false, "net_moment_μB_per_formula_unit": 2.0, "magnetisation_T": 0.1, "site_moments_μB": {"Mo1": 2.2, "Mo2": 2.2, "Br1": -0.3, "Br6": -0.31}, "list_of_orders": [{"order": "parallel spins", "energy_meV_per_magnetic_atom": 0}, {"order": "spins opposed in none of the Mo1–Mo2 pairs at 3.78 Å, none at 6.63 Å and all at 9.52 Å", "energy_meV_per_magnetic_atom": 0.6}, {"order": "spins opposed in none of the Mo1–Mo2 pairs at 3.78 Å, half at 6.63 Å and none at 9.52 Å", "energy_meV_per_magnetic_atom": 13.2}, {"order": "spins opposed in half of the Mo1–Mo2 pairs at 3.78 Å, half at 6.63 Å and half at 9.52 Å", "energy_meV_per_magnetic_atom": 23}, {"order": "spins opposed in all of the Mo1–Mo2 pairs at 3.78 Å, none at 6.63 Å and all at 9.52 Å", "energy_meV_per_magnetic_atom": 46}]}, "structure": {"cell": {"a": 7.685, "b": 7.488, "c": 9.684, "alpha": 90.09, "beta": 78.64, "gamma": 59.34}, "sites": [["Mo", "1a", 0, 0, 0], ["Mo", "1d", 0.5, 0, 0], ["H", "2i", 0.0603, 0.7723, 0.4795], ["H", "2i", 0.2877, 0.0972, 0.6253], ["Br", "2i", 0.1413, 0.663, 0.1178], ["Br", "2i", 0.1318, 0.1517, 0.1729], ["Br", "2i", 0.2419, 0.2654, 0.5398], ["Br", "2i", 0.2658, 0.7352, 0.4676], ["Br", "2i", 0.3678, 0.8507, 0.8243], ["Br", "2i", 0.3637, 0.3372, 0.8826]], "relaxed_in": "r²SCAN+U+rVV10 (U = 2.7 eV on Mo)", "starting_structure": "a calculated one from the Alexandria database"}, "ground_state": {"method": "r²SCAN+U+rVV10", "program": "dft", "energy_above_hull_meV_per_atom": 66}, "notes_on_the_results": {"notes": ["By their coarse meshes of k-points, the list's energies can be several meV off.", "The crystal's relaxation moved far from the starting structure.", "The magnetic order is undecided, since the lowest states are too close to rank with confidence. One of them has opposed spins and no net moment, and the values are for another.", "This is the lowest state found from 16 collinear starts. The list's distances and energies, per Mo, are from rougher runs with fewer k-points, on the structure to which parallel spins first relaxed. With the two compared states relaxed and with the full k-points, the best other state lies 0.1 meV per Mo higher. The list leaves out further states, from +23 up.", "The electrons with a U may settle in several states, and this is the lowest that a search found in this cell.", "A U works against bonds between atoms of Mo or W, and favours moments in their place. In our tests the U stretched the Mo–Mo pairs of four halides 0.6 to 0.7 Å beyond their measured lengths, which r²SCAN alone missed by 0.2 to 0.3. It stretched two other crystals' by 0.2, and left several as they were. In this crystal, atoms of Mo or W have moments, and their polyhedra share edges or faces. Not all such neighbours really bond. But if these do, their moments, their couplings and the gap may be false, and a form with shorter bonds may be more stable.", "The gap in r²SCAN+U+rVV10 may be too narrow, but a U on Mo or W can also open a gap in a crystal that is really a metal."]}}